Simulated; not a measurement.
{"material": "amorphous Si₃₀Te₇₀", "family": "selector and phase-change alloys", "design": {"base": "Te", "second": "Si", "second_percent": 30, "third": null, "third_percent": 0, "fourth": null, "fourth_percent": 0}, "nominal_atomic_percent": {"Si": 30.0, "Te": 70.0}, "method": "One cell of this glass, which learned potentials quenched from the melt and DFT then relaxed. One cell's values scatter about the glass's. The melts were cooled under a load, which was chosen to bring six trial glasses near their measured densities. So fast a quench leaves more disorder than a real glass has, and the composition may really crystallise or unmix. VASP then calculated the cells in r²SCAN+rVV10 at one k-point, without spin. A cell counts as relaxed if no force is over 0.15 eV/Å. A learned potential proposes how the ions follow a strain or a field, and directions in which it slides are pinned. That can leave one cell's modulus a fifth too high. The moduli are Voigt's averages, an upper bound. Neighbours are counted within 0.4 Å of the sum of their covalent radii but not across four-membered rings, and their means are over the atoms. The mean bond length averages each kind of bond's median. The formation energy is from the elements' crystals and molecules, whose runs had their own cutoff and k-meshes, with no correction. The electrons' responses are plain r²SCAN's. The spectrum is of independent electrons on a finer mesh, with the empty bands raised by HSE06's shift. Tauc's line is fitted where α is 100,000 to 400,000 per cm. The index is at 1550 nm, from that spectrum alone. The index leaves out the defects' absorption, below the Tauc gap or under 0.25 eV in r²SCAN. A nearly gapless cell's index can be a fifth from the others'.", "check_against_measurements": {"summary": "Against measurements on chalcogenide films and glasses, this method's mean error, and its root-mean-square error in a change, were: density 3% low and 4% (32 cases, and 1 with no value); Young's modulus 14% low and 20% (32 cases); index 7% high and 11% (18 cases); dielectric constant κ 4% high and 24% (8 cases, and 2 with no value); Tauc gap 22% low and 29% (27 cases). Over amorphous materials of all sorts, they were 1% high and 2% for 50 bond lengths, and 1% high and 13% for 53 coordination numbers. Between like materials the Tauc gap did no better than predicting no change. There were too few cases to judge dielectric constant κ. No formation energy or thermal conductivity was compared.", "properties": {"density": {"bar": "met", "least_change_taken_as_resolved": "10%"}, "Young's modulus": {"bar": "missed, with an error in a change of 20%, against a bar of 13% and 44% for predicting no change", "least_change_taken_as_resolved": "22%"}, "refractive index": {"bar": "missed, with an error in a change of 11%, against a bar of 3.5% and 22% for predicting no change", "least_change_taken_as_resolved": "13%"}, "mean bond length": {"bar": "missed, with an error in a change of 2.7% among films, against a bar of 2% and 22% for predicting no change", "least_change_taken_as_resolved": "4%"}, "mean coordination number": {"bar": "missed, with an error in a change of 13% (15% among films), against a bar of 10% and 69% for predicting no change", "least_change_taken_as_resolved": "17%"}}, "failed": {"Tauc gap, between like materials": "an error in a change of 29%, against a bar of 9% and 24% for predicting no change"}}, "atoms_in_the_cell": {"Si": 30, "Te": 70}, "density_g_per_cm3": 4.39, "youngs_modulus_gpa": 15.824, "mean_coordination": 2.64, "mean_bond_length_angstrom": 2.556, "formation_energy_ev_per_atom": 0.021, "static_dielectric_constant": 10.376, "refractive_index": 2.91, "tauc_gap_ev": 1.24, "bulk_modulus_gpa": 11.944, "shear_modulus_gpa": 6.185, "electronic_dielectric_constant": 8.131, "hse06_gap_between_levels_at_gamma_ev": 0.808, "failures": [], "structure_from_the_learned_potential": {"cubic_cell_side_angstrom": 15.437, "positions_angstrom": {"Si": [[7.258, 6.882, 5.094], [10.794, 1.797, 1.577], [0.187, 12.289, 6.961], [4.677, 8.007, 15.284], [1.774, 4.401, 7.786], [0.044, 5.516, 4.796], [10.981, 0.272, 4.761], [9.4, 7.236, 4.244], [7.582, 12.762, 13.433], [2.166, 9.589, 8.744], [12.159, 15.26, 1.508], [3.39, 1.601, 10.23], [7.654, 7.006, 0.813], [5.574, 2.357, 10.614], [4.119, 0.385, 8.373], [13.892, 2.425, 3.092], [5.257, 13.691, 0.106], [2.816, 0.979, 6.534], [5.65, 7.035, 13.374], [12.637, 13.108, 9.008], [7.659, 10.394, 5.566], [11.75, 6.219, 10.641], [6.188, 5.392, 1.8], [13.98, 5.253, 13.246], [4.412, 5.397, 12.266], [5.332, 2.119, 14.474], [9.983, 5.76, 7.45], [3.238, 8.88, 12.234], [9.606, 11.644, 11.135], [2.101, 6.73, 7.52]], "Te": [[10.167, 3.493, 8.491], [3.84, 6.226, 1.417], [9.57, 2.223, 14.857], [0.539, 0.735, 7.457], [3.428, 3.527, 13.653], [9.964, 7.128, 1.771], [5.717, 8.932, 11.738], [5.091, 12.419, 13.379], [11.605, 13.68, 3.387], [6.601, 9.299, 0.791], [5.832, 8.88, 4.662], [2.155, 6.913, 4.99], [7.645, 6.749, 7.573], [3.527, 13.601, 9.492], [5.784, 4.827, 10.24], [2.786, 9.51, 14.659], [9.946, 4.479, 11.05], [0.195, 8.054, 8.461], [7.742, 12.359, 3.969], [12.134, 11.798, 11.125], [3.501, 3.411, 6.277], [8.336, 13.818, 11.241], [4.352, 12.355, 2.07], [6.786, 14.267, 5.749], [2.786, 15.144, 11.746], [2.279, 6.58, 11.611], [2.501, 11.265, 6.866], [15.409, 14.212, 5.313], [11.558, 7.956, 12.45], [0.256, 11.822, 3.385], [3.858, 0.386, 0.19], [11.459, 0.578, 13.158], [13.941, 10.537, 6.268], [2.989, 15.108, 4.401], [9.171, 1.488, 3.486], [6.547, 1.203, 8.558], [13.999, 5.143, 10.74], [11.632, 7.4, 8.435], [5.627, 0.571, 3.976], [10.034, 9.447, 5.289], [9.898, 15.109, 7.022], [13.785, 8.632, 0.193], [14.89, 3.136, 14.26], [4.11, 8.017, 8.35], [14.786, 4.552, 7.024], [14.591, 0.463, 1.662], [11.942, 0.116, 8.944], [10.679, 5.224, 5.103], [12.203, 3.853, 1.881], [0.669, 3.611, 3.246], [6.854, 1.396, 12.591], [15.137, 13.026, 9.316], [1.521, 3.307, 10.082], [0.08, 7.112, 14.072], [12.924, 1.783, 5.375], [11.62, 5.696, 14.067], [9.017, 10.675, 13.407], [7.758, 14.021, 0.211], [14.146, 1.244, 12.46], [7.017, 11.241, 7.9], [13.547, 6.969, 4.036], [7.917, 6.113, 13.894], [6.815, 3.012, 0.975], [1.957, 10.66, 11.039], [11.838, 12.301, 6.751], [11.703, 13.87, 14.886], [6.409, 4.706, 4.223], [1.687, 12.851, 1.321], [15.244, 8.576, 2.485], [9.098, 10.01, 9.248]]}}, "structure_relaxed_by_dft": {"cubic_cell_side_angstrom": 15.463, "positions_angstrom": {"Si": [[7.315, 6.832, 5.148], [10.723, 1.879, 1.702], [0.151, 12.237, 7.071], [4.795, 8.039, 15.263], [1.801, 4.308, 7.682], [0.129, 5.399, 4.578], [10.922, 0.258, 4.817], [9.47, 7.226, 4.382], [7.621, 12.814, 13.436], [2.157, 9.505, 8.722], [11.944, 15.286, 1.494], [3.357, 1.55, 10.203], [7.768, 7.073, 0.901], [5.537, 2.304, 10.628], [4.075, 0.228, 8.418], [13.898, 2.327, 3.134], [5.251, 13.775, 0.021], [2.876, 0.807, 6.514], [5.774, 7.101, 13.361], [12.699, 13.116, 9.081], [7.625, 10.392, 5.627], [11.819, 6.268, 10.853], [6.291, 5.458, 1.826], [14.121, 5.45, 13.522], [4.53, 5.438, 12.284], [5.4, 2.127, 14.434], [9.976, 5.719, 7.599], [3.266, 8.854, 12.242], [9.681, 11.604, 11.172], [2.232, 6.609, 7.386]], "Te": [[10.211, 3.49, 8.717], [3.95, 6.204, 1.327], [9.42, 2.477, 15.058], [0.497, 0.669, 7.299], [3.514, 3.551, 13.618], [10.062, 7.104, 1.902], [5.742, 8.971, 11.676], [5.123, 12.614, 13.257], [11.407, 13.681, 3.375], [6.673, 9.337, 0.853], [5.858, 8.818, 4.743], [2.295, 6.727, 4.844], [7.622, 6.645, 7.638], [3.387, 13.516, 9.555], [5.844, 4.762, 10.24], [2.933, 9.578, 14.666], [10.092, 4.458, 11.301], [0.26, 7.899, 8.257], [7.303, 12.241, 3.931], [12.201, 11.702, 11.138], [3.545, 3.236, 6.22], [8.483, 13.823, 11.255], [4.083, 12.411, 1.803], [6.955, 14.322, 5.74], [2.679, 15.177, 11.764], [2.332, 6.54, 11.724], [2.494, 11.282, 6.925], [15.402, 14.176, 5.41], [11.576, 8.002, 12.662], [15.293, 12.224, 2.242], [3.916, 0.483, 0.186], [11.399, 0.96, 13.269], [13.915, 10.436, 6.571], [3.062, 14.834, 4.449], [9.113, 1.573, 3.621], [6.502, 1.007, 8.653], [14.143, 5.356, 10.993], [11.586, 7.391, 8.627], [5.617, 0.428, 3.91], [10.008, 9.475, 5.419], [9.889, 15.17, 7.116], [13.852, 9.028, 0.137], [15.029, 3.285, 14.461], [4.129, 7.967, 8.364], [14.847, 4.607, 6.9], [14.399, 0.389, 1.604], [11.989, 0.086, 8.998], [10.78, 5.263, 5.274], [12.256, 3.891, 2.022], [0.758, 3.226, 3.372], [6.889, 1.349, 12.571], [15.21, 13.095, 9.423], [1.463, 3.203, 9.958], [0.181, 7.313, 14.373], [12.888, 1.719, 5.426], [11.738, 5.79, 14.346], [8.995, 10.684, 13.441], [7.756, 14.035, 0.225], [14.062, 1.523, 12.623], [7.061, 11.373, 7.928], [13.883, 6.645, 3.348], [8.028, 6.194, 13.982], [6.85, 3.014, 0.992], [1.858, 10.543, 11.049], [11.928, 12.35, 6.807], [11.464, 14.093, 14.783], [6.453, 4.677, 4.218], [1.699, 12.973, 0.401], [15.108, 9.404, 2.558], [9.032, 9.987, 9.301]]}}, "run_times": ["melt and quench on a learned NEP in LAMMPS, and an anneal on PET-MAD-S 1.6, 6 runs (100 atoms): 1,054 to 1,336 s each on 4 vCPUs (AMD EPYC).", "r²SCAN+rVV10 relaxation in VASP, 6 runs (100 atoms): 556 to 2,128 s each on 16 vCPUs (AMD EPYC, Intel Xeon).", "r²SCAN response to a field in VASP, 4 runs (100 atoms): 1,238 to 4,270 s each on 16 vCPUs (AMD EPYC, Intel Xeon).", "r²SCAN+rVV10 force constants in VASP, 4 runs (100 atoms): 522 to 951 s each on 16 vCPUs (AMD EPYC, Intel Xeon).", "r²SCAN+rVV10 elastic constants in VASP, 6 runs (100 atoms): 872 to 2,469 s each on 16 vCPUs (AMD EPYC, Intel Xeon).", "HSE06 levels in VASP, 4 runs (100 atoms): 146 to 329 s each on 16 vCPUs (AMD EPYC, Intel Xeon).", "r²SCAN optical spectrum in VASP, 4 runs (100 atoms): 663 to 1,076 s each on 16 vCPUs (AMD EPYC, Intel Xeon)."]}